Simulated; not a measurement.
{"formula": "Pd5Te", "space_group": "C2/m", "property": "Bader charges", "method": {"name": "r²SCAN, with Bader's analysis of the density", "program": "our DFT code", "known_error": "In our tests on over 100 crystals, our DFT code's and VASP's mean charges of an element differed by 0.01 e in the median, and by about 0.3 e at most, in perchlorates, where our DFT code's match a calculation with all the electrons."}, "notes": ["A Bader charge is not an oxidation state: in a salt it's usually smaller, and in an alloy it also counts how the atoms share the space.", "Our own script averages the atoms' charges, and gives any maximum of the density on a bond between two like atoms of a non-metal or metalloid to those atoms.", "Electrons between the atoms, as in an electride, count as an atom's unless the density has a maximum there.", "The values leave out spin–orbit coupling."], "caution": "The crystal's structure or ground state is in some doubt; see the notes after the results.", "structure": {"cell": {"a": 9.335, "b": 4.458, "c": 5.48, "beta": 121.8}, "sites": [["Pd", "2a", 0, 0, 0], ["Pd", "4i", 0.3185, 0, 0.6792], ["Pd", "4i", 0.3488, 0, 0.1968], ["Te", "2c", 0, 0, 0.5]], "relaxed_in": "r²SCAN", "starting_structure": "a calculated one from the Alexandria database"}, "values": {"mean_charges_e": {"Pd": -0.1, "Te": 0.48}, "mean_basin_volumes_Å3": {"Pd": 15.8, "Te": 17.7}}, "ground_state": {"method": "r²SCAN", "program": "our DFT code", "energy_above_hull_meV_per_atom": 21, "magnetic_order": "none"}, "notes_on_the_results": {"notes": ["The remaining notes are on the crystal's structure and ground state.", "The crystal lies 21 meV per atom above another structure of this formula, one built by analogy with a form of Pd₅As, in space group C2/m too but with its atoms arranged differently."]}, "run_times": {"this_property": ["Our DFT code, r²SCAN single point with Bader charges (6 atoms, 972 k-points): 35 s on 4 vCPUs (AMD EPYC)."]}}